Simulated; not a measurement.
{"formula": "TaMo2", "space_group": "P-3m1", "property": "optical response and colour of a metal", "method": {"name": "r²SCAN", "program": "dft", "known_error": "In our tests on 21 metals, its reflectance near 633 nm missed the measured one by 4 percentage points in the median, but by 19 to 28 in copper, TiN and AuAl₂, and in an earlier test by 38 in VN."}, "notes": ["The spectrum is that of independent particles, without local fields or spin–orbit coupling. The free electrons' damping isn't calculated, but taken as 0.1 eV. The transitions between bands are smeared by 0.1 eV, and their lifetimes, which would smooth peaks and dips, are left out.", "A reflectance is a flat surface's at normal incidence, and the colour is that of its mirror reflection in daylight. They and ε are means over polarisations. The film is free-standing and has that mean ε, and the sunlight is AM1.5G. The sphere is far smaller than the wavelength, and a value for a range is a mean over photon energy.", "The lowest plasmon is taken as the first energy at which ε₁ rises through zero with an ε₂ under 2, or under 5 if that zero is sharp. The strongest peak of energy loss can lie far higher. Over 8 eV ε₁ often grazes zero, so the plasmon can be many eV wide, and another zero could have counted. Its energy hasn't been tested against measurement."], "caution": "The crystal's structure or ground state is in some doubt; see the notes after the results.", "values": {"unscreened_plasma_energy_of_free_electrons_eV": 7.3, "least_unscreened_plasma_energy_over_polarisations_eV": 7.01, "polarisation_of_plasmon_and_onset": "none, as they are those of the mean ε", "lowest_plasmon_eV": 11.39, "interband_onset_eV": null, "reflectance_percent": {"450 nm": 58, "550 nm": 56, "633 nm": 57, "650 nm": 58}, "permittivity_at_633_nm": {"ε1": -1.8, "ε2": 23}, "interband_ε2": {"0.5 eV": 32, "0.75 eV": 34, "1 eV": 33, "1.25 eV": 36, "1.5 eV": 34, "2 eV": 22, "3 eV": 20, "5 eV": 20}, "plasmonic_quality_−ε1/ε2_at_633_nm": 0.08, "colour_CIELAB": {"L*": 80, "a*": 1, "b*": -1, "C*": 1}, "sunlight_absorbed_by_an_opaque_piece_percent": 34, "daylight_through_a_10_nm_film_percent": 18, "width_of_hyperbolic_range_eV": 0.0, "absorption_of_a_small_sphere_in_water_um2_per_um3": {"400 to 700 nm": 11, "700 to 1350 nm": 3.9}, "mean_interband_ε2_from_800_to_2500_nm": 34}, "structure": {"cell": {"a": 4.519, "c": 5.529}, "sites": [["Ta", "2d", "1/3", "2/3", 0.1647], ["Mo", "1a", 0, 0, 0], ["Mo", "1b", 0, 0, 0.5], ["Mo", "2d", "1/3", "2/3", 0.6629]], "relaxed_in": "r²SCAN", "starting_structure": "a calculated one from the Alexandria database"}, "ground_state": {"method": "r²SCAN", "program": "dft", "energy_above_hull_meV_per_atom": 25, "magnetic_order": "none"}, "notes_on_the_results": {"notes": ["The free electrons' plasma energy is 7.30 eV (7.4 across c and 7.0 along c). The mean ε₁ first rises through zero at 2.05 eV, but with an ε₂ of 23 that is too damped to count as a plasmon. The lowest zero that is sharp, or has little loss, is the plasmon at 11.39 eV.", "The mean ε₂ of the transitions between bands is already over 1 at 0.3 eV, the lowest energy that is looked at, so no onset is given. A clear window, in which it stays under 1 just above the plasmon, is looked for only where the plasmon lies under 5 eV.", "The absorption of a small sphere of it in water has no strong, clear peak between 0.5 and 5 eV, but rises to 26 μm² per μm³ by 5 eV. The sphere's plasmon needs ε₁ near −3.5 and a small ε₂.", "From 4.11 eV to 4.28 eV, ε₁ is negative for one polarisation and positive for another, and that is the widest of several such stretches. But to count as hyperbolic it has to be larger in size than ε₂ in both, and no such range is 0.05 eV wide. Within that stretch it comes nearest at 4.21 eV, where ε is −0.67 + 21i across c and 0.64 + 20i along c.", "The remaining notes are on the crystal's structure and ground state.", "The crystal lies 25 meV per atom above another structure of this formula, one from OQMD in space group I4/mmm."]}, "run_times": {"this_property": ["r²SCAN single point with independent-particle optics (6 atoms, 800 k-points, 102 bands, k·p interpolation between the k-points): 2.2 min on 4 vCPUs (Intel Xeon)."]}}